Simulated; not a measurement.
{"series": "Ions by the loss of Et from InH₃₋ₙEtₙ, in the gas", "what_changes": "the number of H ligands that Et replaces, n", "about": "These values are gathered from the members' own records, and the series may have further members that aren't given here. A pair of members is compared in the methods that have both. The methods disagree on it if two put it in opposite orders, each by more than any stated margin, and it's otherwise too close to tell if one is within that margin. Signs are counted likewise. A percentage is null where the mean size is within the margin. Agreement between methods doesn't show that they're right.", "quantities": [{"quantity": "the threshold at 0 K of dissociative attachment, with the electron on what is lost, in eV", "methods_and_checks": ["A threshold is the least energy that an electron has to bring for the parts at rest, with no barrier or resonance calculated, and a negative one means that the step gives out energy. Single points in PySCF, in a triple-zeta basis with diffuse functions (quadruple zeta for CCSD(T)), on ωB97X-D3(BJ) structures, with a shared spin–orbit shift and, unless the value is vertical, zero-point energy. A member may never have been made. Each ion has the lowest form that any start reached. Other isomers weren't searched for, and may lie lower. Thresholds of attachment aren't checked against measurements."], "members": [{"member": "e⁻ + InH2Et → InH2 + C2H5⁻", "ωB97M-V": 2.75, "PBE0-D3(BJ)": 2.77, "r²SCAN-D4": 2.64, "B2GP-PLYP-D3(BJ)": 2.82, "CCSD(T)": 2.75}, {"member": "e⁻ + InHEt2 → InHEt + C2H5⁻", "ωB97M-V": 2.72, "PBE0-D3(BJ)": 2.72, "r²SCAN-D4": 2.6, "B2GP-PLYP-D3(BJ)": 2.75, "CCSD(T)": 2.72}, {"member": "e⁻ + InEt3 → InEt2 + C2H5⁻", "ωB97M-V": 2.71, "PBE0-D3(BJ)": 2.69, "r²SCAN-D4": 2.56, "B2GP-PLYP-D3(BJ)": 2.73, "CCSD(T)": 2.7}], "agreement": {"margin": 0.05, "all methods": {"on_each_member's_sign": {"agree": 3, "disagree": 0}, "on_each_pair's_order": {"agree": 0, "disagree": 0, "too_close_to_tell": 3}}, "PBE0-D3(BJ) against ωB97M-V": {"on_each_member's_sign": {"agree": 3, "disagree": 0}, "on_each_pair's_order": {"agree": 0, "disagree": 0, "too_close_to_tell": 3}, "mean_difference": 0.0, "mean_absolute_difference_as_percent_of_the_mean_size": 0.5, "mean_absolute_difference_in_changes_between_members_as_percent_of_their_mean_size": null}, "r²SCAN-D4 against ωB97M-V": {"on_each_member's_sign": {"agree": 3, "disagree": 0}, "on_each_pair's_order": {"agree": 0, "disagree": 0, "too_close_to_tell": 3}, "mean_difference": -0.127, "mean_absolute_difference_as_percent_of_the_mean_size": 4.6, "mean_absolute_difference_in_changes_between_members_as_percent_of_their_mean_size": null}, "B2GP-PLYP-D3(BJ) against ωB97M-V": {"on_each_member's_sign": {"agree": 3, "disagree": 0}, "on_each_pair's_order": {"agree": 0, "disagree": 0, "too_close_to_tell": 3}, "mean_difference": 0.04, "mean_absolute_difference_as_percent_of_the_mean_size": 1.5, "mean_absolute_difference_in_changes_between_members_as_percent_of_their_mean_size": null}, "CCSD(T) against ωB97M-V": {"on_each_member's_sign": {"agree": 3, "disagree": 0}, "on_each_pair's_order": {"agree": 0, "disagree": 0, "too_close_to_tell": 3}, "mean_difference": -0.00333, "mean_absolute_difference_as_percent_of_the_mean_size": 0.1, "mean_absolute_difference_in_changes_between_members_as_percent_of_their_mean_size": null}}}, {"quantity": "the threshold at 0 K of dissociative ionisation, in eV", "methods_and_checks": ["A threshold is the least energy that an electron has to bring for the parts at rest, with no barrier or resonance calculated, and a negative one means that the step gives out energy. Single points in PySCF, in a triple-zeta basis with diffuse functions (quadruple zeta for CCSD(T)), on ωB97X-D3(BJ) structures, with a shared spin–orbit shift and, unless the value is vertical, zero-point energy. A member may never have been made. Each ion has the lowest form that any start reached. Other isomers weren't searched for, and may lie lower. The check that follows covers only the members that are marked as within it. On 16 measured thresholds of dissociative ionisation (of halomethanes, three hydrides and three carbonyls), ωB97M-V is off by a mean of 0.25 eV (2.1%), which passes the limit of 3% that was set beforehand, as do its trends."], "members": [{"member": "e⁻ + InH2Et → InH2⁺ + C2H5 + 2 e⁻", "ωB97M-V": 9.17, "PBE0-D3(BJ)": 9.08, "r²SCAN-D4": 9.0, "B2GP-PLYP-D3(BJ)": 9.12, "CCSD(T)": 9.21}, {"member": "e⁻ + InHEt2 → InHEt⁺ + C2H5 + 2 e⁻", "ωB97M-V": 8.6, "PBE0-D3(BJ)": 8.45, "r²SCAN-D4": 8.37, "B2GP-PLYP-D3(BJ)": 8.5, "CCSD(T)": 8.64}, {"member": "e⁻ + InEt3 → InEt2⁺ + C2H5 + 2 e⁻", "ωB97M-V": 8.15, "PBE0-D3(BJ)": 7.95, "r²SCAN-D4": 7.85, "B2GP-PLYP-D3(BJ)": 8.01, "CCSD(T)": 8.18}], "agreement": {"margin": 0.05, "all methods": {"on_each_member's_sign": {"agree": 3, "disagree": 0}, "on_each_pair's_order": {"agree": 3, "disagree": 0}}, "PBE0-D3(BJ) against ωB97M-V": {"on_each_member's_sign": {"agree": 3, "disagree": 0}, "on_each_pair's_order": {"agree": 3, "disagree": 0}, "mean_difference": -0.147, "mean_absolute_difference_as_percent_of_the_mean_size": 1.7, "mean_absolute_difference_in_changes_between_members_as_percent_of_their_mean_size": 10.8}, "r²SCAN-D4 against ωB97M-V": {"on_each_member's_sign": {"agree": 3, "disagree": 0}, "on_each_pair's_order": {"agree": 3, "disagree": 0}, "mean_difference": -0.233, "mean_absolute_difference_as_percent_of_the_mean_size": 2.7, "mean_absolute_difference_in_changes_between_members_as_percent_of_their_mean_size": 12.7}, "B2GP-PLYP-D3(BJ) against ωB97M-V": {"on_each_member's_sign": {"agree": 3, "disagree": 0}, "on_each_pair's_order": {"agree": 3, "disagree": 0}, "mean_difference": -0.0967, "mean_absolute_difference_as_percent_of_the_mean_size": 1.1, "mean_absolute_difference_in_changes_between_members_as_percent_of_their_mean_size": 8.8}, "CCSD(T) against ωB97M-V": {"on_each_member's_sign": {"agree": 3, "disagree": 0}, "on_each_pair's_order": {"agree": 3, "disagree": 0}, "mean_difference": 0.0367, "mean_absolute_difference_as_percent_of_the_mean_size": 0.4, "mean_absolute_difference_in_changes_between_members_as_percent_of_their_mean_size": 1.0}}}, {"quantity": "the threshold at 0 K of dissociative attachment, with the electron on what remains, in eV", "methods_and_checks": ["A threshold is the least energy that an electron has to bring for the parts at rest, with no barrier or resonance calculated, and a negative one means that the step gives out energy. Single points in PySCF, in a triple-zeta basis with diffuse functions (quadruple zeta for CCSD(T)), on ωB97X-D3(BJ) structures, with a shared spin–orbit shift and, unless the value is vertical, zero-point energy. A member may never have been made. Each ion has the lowest form that any start reached. Other isomers weren't searched for, and may lie lower. Thresholds of attachment aren't checked against measurements."], "members": [{"member": "e⁻ + InH2Et → InH2⁻ + C2H5", "ωB97M-V": 1.15, "PBE0-D3(BJ)": 1.06, "r²SCAN-D4": 0.9, "B2GP-PLYP-D3(BJ)": 1.15, "CCSD(T)": 1.12}, {"member": "e⁻ + InHEt2 → InHEt⁻ + C2H5", "ωB97M-V": 1.19, "PBE0-D3(BJ)": 1.11, "r²SCAN-D4": 0.93, "B2GP-PLYP-D3(BJ)": 1.15, "CCSD(T)": 1.15}, {"member": "e⁻ + InEt3 → InEt2⁻ + C2H5", "ωB97M-V": 1.19, "PBE0-D3(BJ)": 1.12, "r²SCAN-D4": 0.92, "B2GP-PLYP-D3(BJ)": 1.13, "CCSD(T)": 1.13}], "agreement": {"margin": 0.05, "all methods": {"on_each_member's_sign": {"agree": 3, "disagree": 0}, "on_each_pair's_order": {"agree": 0, "disagree": 0, "too_close_to_tell": 3}}, "PBE0-D3(BJ) against ωB97M-V": {"on_each_member's_sign": {"agree": 3, "disagree": 0}, "on_each_pair's_order": {"agree": 0, "disagree": 0, "too_close_to_tell": 3}, "mean_difference": -0.08, "mean_absolute_difference_as_percent_of_the_mean_size": 6.8, "mean_absolute_difference_in_changes_between_members_as_percent_of_their_mean_size": null}, "r²SCAN-D4 against ωB97M-V": {"on_each_member's_sign": {"agree": 3, "disagree": 0}, "on_each_pair's_order": {"agree": 0, "disagree": 0, "too_close_to_tell": 3}, "mean_difference": -0.26, "mean_absolute_difference_as_percent_of_the_mean_size": 22.1, "mean_absolute_difference_in_changes_between_members_as_percent_of_their_mean_size": null}, "B2GP-PLYP-D3(BJ) against ωB97M-V": {"on_each_member's_sign": {"agree": 3, "disagree": 0}, "on_each_pair's_order": {"agree": 0, "disagree": 0, "too_close_to_tell": 3}, "mean_difference": -0.0333, "mean_absolute_difference_as_percent_of_the_mean_size": 2.8, "mean_absolute_difference_in_changes_between_members_as_percent_of_their_mean_size": null}, "CCSD(T) against ωB97M-V": {"on_each_member's_sign": {"agree": 3, "disagree": 0}, "on_each_pair's_order": {"agree": 0, "disagree": 0, "too_close_to_tell": 3}, "mean_difference": -0.0433, "mean_absolute_difference_as_percent_of_the_mean_size": 3.7, "mean_absolute_difference_in_changes_between_members_as_percent_of_their_mean_size": null}}}]}